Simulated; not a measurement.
{"formula": "Tl2PbCr2O8", "space_group": "R-3m", "property": "effective masses", "method": {"name": "r²SCAN without spin–orbit coupling or phonons, as the bare bands' conductivity masses, averaged over each edge's carriers at 300 K", "program": "The DFT code and BoltzTraP2 26.3.1", "known_error": "Without spin–orbit coupling, masses in compounds of Tl, Pb, Bi, Po or At can be far off, and in our tests on two lead chalcogenides were about four times the measured ones or more."}, "notes": ["A carrier's mass is the harmonic mean over directions.", "The distance to the next band is the least at one k-point, among the states within 0.1 eV of the edge.", "Spin–orbit coupling on its heavy atoms can change the masses markedly.", "Coordinates of k are in the reciprocal axes of the conventional cell.", "The remaining notes are on the crystal's structure and ground state.", "The gap in r²SCAN is typically 20 to 30% too narrow, by our tests.", "With spin–orbit coupling a gap in r²SCAN is usually too narrow, so it needn't be nearer the real one than the gap without."], "values": {"electron_mass_mₑ": 1.8, "electron_masses_by_direction_mₑ": {"in the ab plane": 1.3, "along c": 11}, "electron_density_of_states_mass_mₑ": 4.0, "effective_density_of_conduction_states_at_300_K_per_cm3": 2e+20, "conduction_bottom_at": "Γ", "distance_to_the_next_conduction_band_eV": 0.0, "hole_mass_mₑ": 2.2, "hole_masses_by_direction_mₑ": {"in the ab plane": 1.8, "along c": 4.3}, "hole_density_of_states_mass_mₑ": 6.3, "effective_density_of_valence_states_at_300_K_per_cm3": 4e+20, "valence_top_at": "zone-boundary point k = (0, 0.5, 1)", "distance_to_the_next_valence_band_eV": 0.37}, "structure": {"cell": {"a": 5.747, "c": 21.72}, "sites": [["Tl", "6c", 0, 0, 0.2008], ["Pb", "3a", 0, 0, 0], ["Cr", "6c", 0, 0, 0.3959], ["O", "6c", 0, 0, 0.3211], ["O", "18h", 0.1569, 0.8431, 0.5794]], "relaxed_in": "r²SCAN", "starting_structure": "a calculated one from the Materials Cloud three-dimensional crystals database, as copied in the data set Massive Atomic Diversity"}, "ground_state": {"method": "r²SCAN", "program": "dft", "energy_above_hull_meV_per_atom": 0, "magnetic_order": "none"}, "notes_on_the_results": {"notes": ["Two bands meet at the conduction bottom, to within 5 meV."]}, "run_times": {"this_property": ["r²SCAN single point with band energies (13 atoms, 50 k-points, bands at 32 k-points): 9 s on 4 vCPUs (AMD EPYC).", "r²SCAN single point with band energies, 4 runs (13 atoms, 50 k-points): from 11 s to 17 s (both of those: bands at 320 k-points) on 16 vCPUs (AMD EPYC), summing to 52 s.", "BoltzTraP2, band interpolation and Boltzmann transport (13 atoms, 4 bands, 460 irreducible k-points): 5 s on 4 vCPUs (AMD EPYC).", "Together these used 15 vCPU-minutes."]}}